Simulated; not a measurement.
{"formula": "Pd3Si", "space_group": "Pnma", "property": "Seebeck coefficient against doping and temperature", "of": {"carriers": "holes"}, "method": {"name": "Boltzmann equation at a constant relaxation time, on HSE06's bands with spin–orbit coupling, as our own script fitted them to its levels and r²SCAN's", "program": "The DFT code and BoltzTraP2 26.3.1", "known_error": "In our tests on five undoped semimetals at 300 K, it had the wrong sign in two, and missed the measured coefficients by 8 to 79 μV/K, while it gave another, Fe₂VAl, a false gap of about 1 eV. In later tests with the DFT code on ScAs and WSi₂, whose bands overlap by over 1 eV, it had the right signs, and missed their small coefficients by up to 7 μV/K. Our only test on a doped crystal whose bands overlap by over 0.1 eV in r²SCAN was Cu₃SbSe₄, which is really a semiconductor, and there it missed measured coefficients by up to 370 μV/K."}, "notes": ["Each mass is that of one parabolic band with as many holes and the same conductivity or Seebeck coefficient. Those are of the holes alone, and count the undoped crystal's own among them.", "The values without an axis are for grains of all orientations side by side.", "While one sign of carrier conducts, the coefficient depends on how the relaxation time changes with energy, and not on its length. The second set of values has scattering in proportion to the density of states, which in doped crystals missed measurements by more, nearly always falling short, and sometimes had the wrong sign. Among undoped semimetals it had the measured sign in CoSi, NbP, NbAs, TaAs and ScAs, but on r²SCAN's bands not in Fe₂VAl.", "Doping only moves the Fermi level in the static crystal's bands, which is crude at 10²¹ per cm³. Phonon drag and polarons are left out, and whether the crystal can be so doped or so heated isn't calculated."], "caution": "Some of these results are doubtful; see the notes after them.", "structure": {"cell": {"a": 5.829, "b": 7.549, "c": 5.276}, "sites": [["Pd", "4c", 0.0055, 0.25, 0.0973], ["Pd", "8d", 0.1777, 0.0525, 0.6759], ["Si", "4c", 0.393, 0.25, 0.9692]], "relaxed_in": "r²SCAN", "starting_structure": "a calculated one from the Materials Project"}, "values": {"seebeck_coefficient_microvolt_per_K": null}, "ground_state": {"method": "r²SCAN", "program": "dft", "energy_above_hull_meV_per_atom": 0, "magnetic_order": "none"}, "notes_on_the_results": {"notes": ["The interpolation misses further points by about 13 meV, which is more than our check allows. So the figures are only a guide, and aren't counted as this crystal's values.", "The bands are r²SCAN's, corrected by a fit to HSE06's own levels at 52 k-points. Near the edges the fit misses a point that is left out of it by about 7 meV, on average.", "The bands have an overlap of 0.87 eV, against an overlap of 0.72 eV in r²SCAN with spin–orbit coupling. A narrow gap or an overlap can change much with the method, and these results with it. HSE06 was made self-consistent on a thin k-mesh, which can widen a narrow gap by about 0.05 eV.", "Within 0.3 eV of their top, the valence bands have maxima at a point near k = (0.42, 0.33, 0) (4 valleys). Here k is in the reciprocal axes of the conventional cell. Valleys with a barrier of under 15 meV between them count as one.", "BoltzTraP2 interpolated the bands from 768 k-points that symmetry leaves distinct, and misses further points in and around the overlap by about 13 meV.", "If the real crystal has a gap, even HSE06 may leave it too narrow or closed, since the structure was relaxed without one, which can move the bonds that set it.", "The undoped crystal's own electrons and holes change the coefficient by 10 μV/K or more up to 10²¹ per cm³ at 300 K, up to 10²¹ at 600 K and up to 10²¹ at 900 K, and the second set's often at heavier doping and lower temperature too. Those values, of which some even have their sign reversed, hang on the overlap, and on giving electrons and holes the same relaxation time.", "The undoped values hang on the overlap, and the coefficient above all on the assumption that electrons and holes have the same relaxation time. At 600 K the two sets disagree even in its sign, so the bands alone don't settle it.", "The highest power factor is sought among the dopings of 10¹⁷ to 10²¹ per cm³ that give the coefficient the carriers' own sign, and leave the Fermi level within 0.5 eV of the overlap. At 300, 600 and 900 K it is still rising at one of those limits. At 300, 600 and 900 K its coefficient is under 100 μV/K in size, so the carriers' own conduction of heat would leave a poor thermoelectric.", "The remaining notes are on the crystal's structure and ground state.", "Learned potentials relaxed some other structures of this formula and put them higher, and DFT didn't calculate them, so one may still be lower."]}, "run_times": {"this_property": ["r²SCAN+SOC single point with band energies, 18 runs (16 atoms, 240 k-points): from 36 s (bands at 10 k-points) to 74 s (bands at 64 k-points) on 16 vCPUs (AMD EPYC), summing to 17 min.", "Gaussian-process model of a hybrid's correction to the bands, 4 runs: 2 to 4 s each on 4 vCPUs (AMD EPYC), summing to 11 s.", "HSE06+SOC single point with band energies, 7 runs (16 atoms, 24 k-points, bands at 6 k-points, light settings): 4.4 to 5.8 min each on 32 vCPUs (AMD EPYC), summing to 35 min.", "BoltzTraP2, band interpolation and Boltzmann transport (16 atoms, 16 bands, 768 irreducible k-points): 30 s on 4 vCPUs (AMD EPYC).", "BoltzTraP2, band interpolation and search for valleys (16 atoms, 16 bands, 768 irreducible k-points): 23 s on 4 vCPUs (AMD EPYC).", "Together these used 24 vCPU-hours."]}}